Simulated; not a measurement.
{"formula": "BaPd5Ga3", "space_group": "Cmcm", "property": "relaxed structure and formation energy", "method": {"name": "r²SCAN", "program": "dft", "known_error": "On alloys and other crystals with few anions or none in our tests, it missed measured formation enthalpies by 0.05 eV per atom and volumes by 1.5% on average. Its competing phases and elements may have used any of our builds. Put on one zero, their energies agreed within 0.13 meV per atom in nine of ten, but about one magnetic run in fifty ended in another state."}, "notes": ["A learned potential took the relaxation's first steps, and DFT finished it. No distortion of lower symmetry was looked for, except any that an order of spins or orbitals brings, so the crystal may be unstable against one.", "The hull is built from a list of measured and predicted phases of these elements, in the same method. Most of those were relaxed by a learned potential and then loosely by DFT, which in a few left the potential's cell as it was.", "In our tests the cohesive energies of 22 transition metals missed by 0.4 eV per atom on average, and a compound carries its elements' errors in proportion.", "The states at the Fermi level are averaged over about 0.1 eV.", "A label such as Pd1 counts that element's sites, in the structure's order.", "The formation energy is relative to bcc Ba, fcc Pd (ferromagnetic in r²SCAN, unlike the real metal; the moments lower that metal by about 10 meV per Pd atom) and α-Ga.", "Our list of phases has no other structure of this formula, so none was compared."], "structure": {"cell": {"a": 4.077, "b": 13.07, "c": 12.778}, "sites": [["Ba", "4c", 0, 0.1725, 0.25], ["Pd", "4a", 0, 0, 0], ["Pd", "8f", 0, 0.1962, 0.5677], ["Pd", "8f", 0, 0.4521, 0.1431], ["Ga", "4c", 0, 0.9026, 0.25], ["Ga", "8f", 0, 0.3805, 0.5365]], "relaxed_in": "r²SCAN", "before_relaxation": {"source": "a calculated one from the Alexandria database", "space_group": "Cmcm", "cell": {"a": 4.095, "b": 13.241, "c": 12.911}, "sites": [["Ba", "4c", 0, 0.1692, 0.25], ["Pd", "4a", 0, 0, 0], ["Pd", "8f", 0, 0.1964, 0.5683], ["Pd", "8f", 0, 0.4526, 0.1432], ["Ga", "4c", 0, 0.8991, 0.25], ["Ga", "8f", 0, 0.3799, 0.537]]}}, "values": {"formation_energy_eV_per_atom": -0.682, "energy_above_hull_meV_per_atom": 50, "cohesive_energy_eV_per_atom": 4.13, "band_gap_eV": 0.0, "states_at_fermi_level_per_eV_per_atom": 0.42, "unenhanced_sommerfeld_coefficient_mJ_per_K2_per_mol_of_atoms": 1.0, "density_g_per_cm3": 8.57, "volume_Å3_per_atom": 18.91, "magnetic_order": "none", "dimensions_of_bonding": 3, "is_polar": false, "nearest_neighbours_Å": {"Pd–Ga": 2.44, "Ba–Ga": 3.48}, "neighbours": {"Ba": "7 Ga (4 at 3.48, 1 at 3.53 and 2 at 3.63 Å), 14 Pd at 3.54 to 4.07 Å and 2 Ba at 4.08 Å", "Pd1": "4 Ga at 2.61 Å, 6 Pd (2 at 2.71 and 4 at 2.81 Å) and 2 Ba at 3.91 Å [2 more Ga at 3.44 Å]", "Pd2": "4 Ga (1 at 2.44, 2 at 2.63 and 1 at 2.66 Å), 5 Pd (1 at 2.71, 2 at 2.97 and 2 at 3.02 Å) and 2 Ba at 3.54 Å", "Pd3": "4 Ga (1 at 2.48, 2 at 2.54 and 1 at 2.58 Å), 5 Pd (1 at 2.73, 2 at 2.81 and 2 at 2.97 Å) and 3 Ba (2 at 3.78 and 1 at 3.90 Å) [1 more Pd at 3.87 Å]", "Ga1": "6 Pd (4 at 2.54 and 2 at 2.66 Å) and 3 Ba (1 at 3.53 and 2 at 3.63 Å) [2 more Pd at 3.44 Å]", "Ga2": "7 Pd at 2.44 to 2.63 Å, 1 Ga at 3.26 Å and 2 Ba at 3.48 Å"}, "lowest_mixture_of_other_formulas": [{"formula": "BaPd3Ga2", "space_group": "Imma", "share_of_atoms": 0.667, "formation_energy_eV_per_atom": -0.776, "structure_is_from": "our own calculations"}, {"formula": "Pd2Ga", "space_group": "Pnma", "share_of_atoms": 0.333, "formation_energy_eV_per_atom": -0.645, "structure_is_from": "the Materials Project"}], "energy_above_that_mixture_meV_per_atom": 50}, "notes_on_the_results": {"notes": ["No lower state came from starting with parallel spins."]}, "run_times": {"relaxation_and_ground_state": ["The learned potential PET-MAD, first guess at the structure, which DFT may not use (18 atoms): 9 s on 4 vCPUs (AMD EPYC).", "r²SCAN single point, 2 runs (18 atoms): 31 s (96 k-points, light settings) and 51 s (40 k-points, spin-polarised) on 4 vCPUs (Intel Xeon).", "r²SCAN single point, 3 runs (18 atoms): from 16 s (96 k-points, spin-polarised, light settings) to 32 s (288 k-points) on 16 vCPUs (Intel Xeon), summing to 72 s.", "r²SCAN relaxation (18 atoms, 108 k-points, 5 steps): 33 s on 16 vCPUs (Intel Xeon).", "r²SCAN single point with band energies (18 atoms, 180 k-points, bands at 124 k-points): 54 s on 16 vCPUs (Intel Xeon).", "Together these used 48 vCPU-minutes."]}}